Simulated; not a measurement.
{"formula": "NaCu2NbS4", "space_group": "Ama2", "property": "electric field gradients and quadrupole couplings", "method": {"name": "r²SCAN", "program": "dft", "known_error": "In our tests on 74 crystals, 83 quadrupole couplings of various elements lay typically 10% from the measured ones, and within 25% four times in five, though small ones can be far off."}, "notes": ["The gradients are for atoms at rest. Vzz is the tensor's principal value of largest size. A coupling is the size of eQVzz/h, for the isotope's tabulated quadrupole moment Q (Stone, IAEA, INDC(NDS)-0833, 2021). A site's number counts its element's sites in the structure's order.", "The remaining notes are on the crystal's structure and ground state.", "r²SCAN puts Cu's and Ag's filled d levels too high, so such a compound's gap is typically 0.6 to 1.1 eV too narrow, and can close."], "caution": "Some of these results are doubtful; see the notes after them.", "structure": {"cell": {"a": 7.526, "b": 18.361, "c": 5.542}, "sites": [["Na", "4b", 0.25, 0.171, 0], ["Cu", "4a", 0, 0, 0.0813], ["Cu", "4b", 0.25, 0.3971, 0.0673], ["Nb", "4b", 0.25, 0.3896, 0.5653], ["S", "4b", 0.25, 0.2936, 0.3066], ["S", "4b", 0.25, 0.4958, 0.3324], ["S", "8c", 0.0045, 0.3962, 0.8142]], "relaxed_in": "r²SCAN", "starting_structure": "a calculated one from the Materials Project"}, "values": {"sites": {"Na": {"Vzz_1e21_V_per_m2": 0.179, "asymmetry": 0.72, "isotope": "23Na", "quadrupole_coupling_size_MHz": 0.45, "highest_NQR_line_MHz": 0.244}, "Cu1": {"Vzz_1e21_V_per_m2": -1.37, "asymmetry": 0.92, "Vzz_axis": "at 49° to its shortest bond (to S)", "isotope": "63Cu", "quadrupole_coupling_size_MHz": 7.29, "highest_NQR_line_MHz": 4.13}, "Cu2": {"Vzz_1e21_V_per_m2": -2.05, "asymmetry": 0.31, "Vzz_axis": "at 26° to its shortest bond (to S)", "isotope": "63Cu", "quadrupole_coupling_size_MHz": 10.9, "highest_NQR_line_MHz": 5.55}, "Nb": {"Vzz_1e21_V_per_m2": -4.03, "asymmetry": 0.18, "isotope": "93Nb", "quadrupole_coupling_size_MHz": 31.2, "highest_NQR_line_MHz": 5.19}, "S1": {"Vzz_1e21_V_per_m2": 4.8, "asymmetry": 0.04, "isotope": "33S", "quadrupole_coupling_size_MHz": 8.06, "highest_NQR_line_MHz": 4.03}, "S2": {"Vzz_1e21_V_per_m2": -2.01, "asymmetry": 0.29, "isotope": "33S", "quadrupole_coupling_size_MHz": 3.38, "highest_NQR_line_MHz": 1.71}, "S3": {"Vzz_1e21_V_per_m2": 4.81, "asymmetry": 0.16, "isotope": "33S", "quadrupole_coupling_size_MHz": 8.07, "highest_NQR_line_MHz": 4.05}}}, "ground_state": {"method": "r²SCAN", "program": "dft", "energy_above_hull_meV_per_atom": 24, "magnetic_order": "none"}, "notes_on_the_results": {"notes": ["By Löwdin's projections, Cu1's d orbitals hold 9.72 electrons, and dxy + dx²−y² − (dxz + dyz)/2 − dz² is +0.03, with z along the axis of Vzz; Cu2's d orbitals hold 9.72 electrons, and dxy + dx²−y² − (dxz + dyz)/2 − dz² is +0.01, with z along the axis of Vzz. These counts move charge from anions to cations, so they compare only between sites with like neighbours, and to about 0.03 electron. A positive imbalance makes Vzz more positive, but uneven p orbitals, which aren't counted, often outweigh it.", "Where the asymmetry is near 1, Vzz's sign and axis say little."]}, "run_times": {"this_property": ["r²SCAN single point with electric field gradients (16 atoms, 135 k-points): 38 s on 4 vCPUs (AMD EPYC).", "r²SCAN single point (16 atoms, 135 k-points): 54 s on 4 vCPUs (AMD EPYC).", "Together these used 6.1 vCPU-minutes."]}}